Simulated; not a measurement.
{"formula": "Pd5Sb2Te2", "space_group": "C2/m", "property": "relaxed structure and formation energy", "method": {"name": "r²SCAN", "program": "dft", "known_error": "On compounds other than oxides and halides in our tests, it missed measured formation enthalpies by 0.06 eV per atom and volumes by 1.6% on average. Its competing phases and elements may have used any of our builds. Put on one zero, their energies agreed within 0.13 meV per atom in nine of ten, but about one magnetic run in fifty ended in another state."}, "notes": ["The values with spin–orbit coupling rest on a further run, with no atom moved. All the others leave it out.", "The hull is built from a list of measured and predicted phases of these elements, in the same method. Most of those were relaxed by a learned potential and then loosely by DFT, which in a few left the potential's cell as it was.", "In our tests the cohesive energies of 22 transition metals missed by 0.4 eV per atom on average, and a compound carries its elements' errors in proportion.", "The states at the Fermi level are averaged over about 0.1 eV.", "A label such as Pd1 counts that element's sites, in the structure's order.", "The formation energy is relative to fcc Pd (ferromagnetic in r²SCAN, unlike the real metal; the moments lower that metal by about 10 meV per Pd atom), rhombohedral Sb and trigonal Te.", "Our list of phases has no other structure of this formula, so none was compared."], "structure": {"cell": {"a": 12.97, "b": 4.081, "c": 8.76, "beta": 123.24}, "sites": [["Pd", "2a", 0, 0, 0], ["Pd", "4i", 0.1001, 0, 0.7839], ["Pd", "4i", 0.4095, 0, 0.7162], ["Sb", "4i", 0.351, 0, 0.9773], ["Te", "4i", 0.1382, 0, 0.512]], "relaxed_in": "r²SCAN", "before_relaxation": {"source": "a calculated one from the Alexandria database", "space_group": "C2/m", "cell": {"a": 13.007, "b": 4.131, "c": 8.813, "beta": 123.29}, "sites": [["Pd", "2a", 0, 0, 0], ["Pd", "4i", 0.0988, 0, 0.7839], ["Pd", "4i", 0.4091, 0, 0.7132], ["Sb", "4i", 0.3507, 0, 0.9762], ["Te", "4i", 0.1401, 0, 0.5145]]}}, "values": {"formation_energy_eV_per_atom": -0.323, "energy_above_hull_meV_per_atom": 90, "cohesive_energy_eV_per_atom": 3.67, "band_gap_eV": 0.0, "states_at_fermi_level_per_eV_per_atom": 0.41, "unenhanced_sommerfeld_coefficient_mJ_per_K2_per_mol_of_atoms": 0.98, "density_g_per_cm3": 8.83, "volume_Å3_per_atom": 21.54, "magnetic_order": "none", "formation_energy_with_spin_orbit_eV_per_atom": -0.315, "band_gap_with_spin_orbit_eV": 0.0, "states_at_fermi_level_with_spin_orbit_per_eV_per_atom": 0.42, "dimensions_of_bonding": 3, "is_polar": false, "nearest_neighbours_Å": {"Pd–Te": 2.68, "Pd–Sb": 2.72}, "neighbours": {"Pd1": "4 Sb at 2.74 Å and 6 Pd (2 at 2.82 and 4 at 2.92 Å)", "Pd2": "2 Te at 2.69 and 2.74 Å, 3 Sb (1 at 2.72 and 2 at 2.74 Å) and 3 Pd (1 at 2.82 and 2 at 3.00 Å)", "Pd3": "3 Te (2 at 2.68 and 1 at 2.95 Å), 2 Sb at 2.78 Å and 4 Pd (2 at 2.92 and 2 at 3.00 Å)", "Sb": "7 Pd (1 at 2.72, 4 at 2.74 and 2 at 2.78 Å) and 1 Te at 3.45 Å", "Te": "5 Pd at 2.68 to 2.95 Å and 1 Sb at 3.45 Å"}, "shortest_distances_of_other_pairs_Å": {"Sb–Sb": 3.51}, "lowest_mixture_of_other_formulas": [{"formula": "Pd2Sb", "space_group": "Cmc2_1", "share_of_atoms": 0.444, "formation_energy_eV_per_atom": -0.446, "structure_is_from": "the Materials Project"}, {"formula": "Pd2SbTe2", "space_group": "P6_3/mmc", "share_of_atoms": 0.37, "formation_energy_eV_per_atom": -0.38, "structure_is_by_analogy": true}, {"formula": "Pd3Te2", "space_group": "R32", "share_of_atoms": 0.185, "formation_energy_eV_per_atom": -0.398, "structure_is_from": "OQMD"}], "energy_above_that_mixture_meV_per_atom": 90}, "notes_on_the_results": {"notes": ["DFT reaches this structure both by itself and after a learned potential has taken the relaxation's first steps. No distortion of lower symmetry was looked for, except any that an order of spins or orbitals brings, so the crystal may be unstable against one.", "Through its 2 Te, Pd2 shares an edge with 1 Pd, and corners with 6 Pd (Pd–Te–Pd 67 to 158°). Through its 3 Te, Pd3 shares edges with 2 Pd, and corners with 8 Pd (Pd–Te–Pd 67 to 158°). That count leaves out Sb.", "No lower state came from starting with parallel spins."]}, "run_times": {"relaxation_and_ground_state": ["The learned potential PET-MAD, first guess at the structure, which DFT may not use (9 atoms): 15 s on 4 vCPUs (AMD EPYC).", "r²SCAN single point, 3 runs (9 atoms): from 20 s (48 k-points, spin-polarised) to 23 s (200 k-points, light settings) on 4 vCPUs (Intel Xeon), summing to 66 s.", "r²SCAN single point, 3 runs (9 atoms): from 5 s (200 k-points, spin-polarised, light settings) to 8 s (450 k-points) on 16 vCPUs (AMD EPYC), summing to 19 s.", "r²SCAN relaxation, 3 runs (9 atoms): from 6 s (81 k-points, 4 steps) to 27 s (450 k-points, 4 steps) on 16 vCPUs, summing to 53 s.", "r²SCAN single point with band energies (9 atoms, 240 k-points, bands at 320 k-points): 24 s on 16 vCPUs (Intel Xeon).", "r²SCAN single point with density of states (9 atoms, 108 k-points, 864-point k-mesh for the density of states): 25 s on 16 vCPUs (Intel Xeon).", "r²SCAN+SOC single point with density of states (9 atoms, 108 k-points, 864-point k-mesh for the density of states): 68 s on 16 vCPUs (Intel Xeon).", "Together these used 56 vCPU-minutes."]}}